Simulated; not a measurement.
{"material": "In₀.₀₆₂₅Al₀.₅Ga₀.₄₃₇₅N/AlN on Al₀.₃₇₅Ga₀.₆₂₅N(0001)", "family": "junctions of wurtzite nitrides and oxides", "design": {"substrate": "Al0.375Ga0.625N", "face": "0001", "first": "In0.0625Al0.5Ga0.4375N", "second": "AlN"}, "junction": "In₀.₀₆₂₅Al₀.₅Ga₀.₄₃₇₅N/AlN on Al₀.₃₇₅Ga₀.₆₂₅N(0001)", "substrate": "Al0.375Ga0.625N", "face": "0001", "method": "VASP. Each layer is strained to the substrate's lattice and relaxed in r²SCAN+rVV10. Its band edges are HSE06's, plus the shift that spin–orbit coupling gives the valence edge in r²SCAN. A superlattice of the two, relaxed in r²SCAN, lines them up. An alloy's conduction edge is the centre of its lowest unfolded valley.", "check_against_measurements": {"summary": "Against ten measured wurtzite junctions, all with GaN or ZnO as one side, changes in the barrier for holes were worse than predicting none. That comes from ScAlN on GaN, which missed a second-hand value (Jin et al., 2020, as quoted by Lonergan et al., 2026) by 0.79 eV. Our DFT code gives the same barrier within 0.01, and the cause is unchecked. Scandium was left out of these rules after that was seen. The other nine missed by 0.07 on average, where their measured barriers average only 0.11 and none is over 0.25, so they miss the bar too. Of four barriers for electrons, two came out at about half the measured value, and one at over twice it. Larger barriers are unchecked, and the gaps weren't scored.", "properties": {"barrier for electrons": {"bar": "missed, with only four measured junctions against the six needed, which were 0.18 eV off on barriers that average 0.33", "least_change_taken_as_resolved": "0.35 eV"}, "barrier for holes": {"bar": "missed, with an error in a change of 0.25 eV, or 0.09 without one junction with scandium, where predicting no change has 0.17 and the bar is half of that", "least_change_taken_as_resolved": "0.35 eV"}}, "failed": {"barrier for holes, counting one junction with scandium, which was then left out of the family": "an error in a change of 0.25 eV, against a bar of 0.09 and 0.17 for predicting no change"}}, "limits": "The atoms are at rest and the interfaces abrupt. Each layer is taken as coherent and uniform, whether or not it could be grown so. This method's gaps are mostly too small, by up to about 0.3 eV in cubic III–V compounds, 0.5 in cubic II–VI ones and 0.9 in ZnO, so it can close a narrow gap that is really open. On this polar face the layers' polarisation gives them fields. The barriers are the steps at the interfaces, without those. An alloy's small cell can split its top valence bands without any strain, which lifts its valence edge. The small cell also mixes the valleys, so the conduction edge can lie 0.3 eV above the cell's lowest level, and is then uncertain by about 0.1. The line-up is the mean over two cuts of the alloy's cell, of which the first is shown.", "definition": "A barrier is the step in energy that a carrier meets in passing from the first layer into the second, as the mean of the superlattice's two interfaces. For electrons it is the second layer's conduction edge less the first's, and for holes the first layer's valence edge less the second's.", "barriers_eV": {"HSE06": {"electrons": 1.051, "holes": 0.4}, "HSE06 with spin–orbit coupling": {"electrons": 1.051, "holes": 0.4}}, "alignment_as_calculated": "of type I, with both carriers in the first layer", "fields_along_0001_in_the_superlattices_layers_MV_per_cm": [-3.9, 5.6], "first_layer": {"material": "In0.0625Al0.5Ga0.4375N", "cell": "one special quasirandom structure of 32 atoms", "unstrained_a_by_Vegards_law_A": 3.164, "mean_strain_in_plane_percent": -0.38, "strain_along_growth_axis_percent": 0.42, "mean_tensile_stress_in_plane_GPa": -1.5, "mean_bond_lengths_A": {"Al–N": 1.894, "Ga–N": 1.947, "In–N": 2.088}, "band_gap_eV": {"HSE06": 3.835, "HSE06 with spin–orbit coupling": 3.836}, "HSE06_valleys_above_conduction_edge_eV": {"Γ": [0.0], "U": [1.67, 1.65, 1.67], "K": [2.16], "M": [2.54, 2.53, 2.6]}, "r2SCAN_splitting_of_top_two_valence_bands_by_strain_and_the_cells_low_symmetry_eV": 0.098, "structure_before_relaxing": {"cell_A": [[6.304, 0.0, 0.0], [-3.152, 5.459, 0.0], [0.0, 0.0, 10.241]], "symbols": ["Al", "N", "In", "N", "Al", "N", "Ga", "N", "Al", "N", "Ga", "N", "Ga", "N", "Al", "N", "Ga", "N", "Al", "N", "Ga", "N", "Al", "N", "Al", "N", "Ga", "N", "Ga", "N", "Al", "N"], "positions_A": [[-0.0, 1.82, 1.28], [-0.0, 1.82, 3.2], [1.576, 0.91, 3.84], [1.576, 0.91, 0.64], [-0.0, 1.82, 6.401], [-0.0, 1.82, 8.321], [1.576, 0.91, 8.961], [1.576, 0.91, 5.761], [-1.576, 4.55, 1.28], [-1.576, 4.55, 3.2], [-0.0, 3.64, 3.84], [-0.0, 3.64, 0.64], [-1.576, 4.55, 6.401], [-1.576, 4.55, 8.321], [-0.0, 3.64, 8.961], [-0.0, 3.64, 5.761], [3.152, 1.82, 1.28], [3.152, 1.82, 3.2], [4.728, 0.91, 3.84], [4.728, 0.91, 0.64], [3.152, 1.82, 6.401], [3.152, 1.82, 8.321], [4.728, 0.91, 8.961], [4.728, 0.91, 5.761], [1.576, 4.55, 1.28], [1.576, 4.55, 3.2], [3.152, 3.64, 3.84], [3.152, 3.64, 0.64], [1.576, 4.55, 6.401], [1.576, 4.55, 8.321], [3.152, 3.64, 8.961], [3.152, 3.64, 5.761]]}, "structure_after_relaxing": {"cell_A": [[6.304, 0.0, 0.0], [-3.152, 5.459, 0.0], [0.0, 0.0, 10.261]], "symbols": ["Al", "N", "In", "N", "Al", "N", "Ga", "N", "Al", "N", "Ga", "N", "Ga", "N", "Al", "N", "Ga", "N", "Al", "N", "Ga", "N", "Al", "N", "Al", "N", "Ga", "N", "Ga", "N", "Al", "N"], "positions_A": [[-0.022, 1.83, 1.231], [-0.127, 1.85, 3.104], [1.564, 0.905, 3.864], [1.539, 0.895, 0.685], [-0.021, 1.828, 6.461], [-0.052, 1.85, 8.355], [1.564, 0.917, 8.981], [1.544, 0.928, 5.983], [-1.574, 4.528, 1.214], [-1.572, 4.44, 3.084], [-0.005, 3.63, 3.81], [0.012, 3.64, 0.628], [-1.57, 4.525, 6.472], [-1.576, 4.501, 8.421], [0.006, 3.638, 8.992], [0.002, 3.596, 5.787], [3.172, 1.827, 1.236], [3.276, 1.847, 3.171], [4.738, 0.917, 3.814], [4.765, 0.88, 0.606], [3.182, 1.827, 6.46], [3.194, 1.846, 8.416], [4.733, 0.905, 8.986], [4.771, 0.931, 5.738], [1.573, 4.554, 1.247], [1.573, 4.592, 3.165], [3.157, 3.642, 3.809], [3.139, 3.683, 0.62], [1.576, 4.556, 6.418], [1.573, 4.552, 8.39], [3.142, 3.647, 8.995], [3.156, 3.642, 5.772]]}}, "second_layer": {"material": "AlN", "cell": "four atoms", "unstrained_a_by_Vegards_law_A": 3.102, "mean_strain_in_plane_percent": 1.61, "strain_along_growth_axis_percent": -0.95, "mean_tensile_stress_in_plane_GPa": 7.5, "mean_bond_lengths_A": {"Al–N": 1.903}, "band_gap_eV": {"HSE06": 5.286, "HSE06 with spin–orbit coupling": 5.286}, "HSE06_valleys_above_conduction_edge_eV": {"Γ": [0.0], "U": [0.9, 0.9, 0.9], "K": [1.05], "M": [1.56, 1.56, 1.56]}, "r2SCAN_splitting_of_top_two_valence_bands_eV": 0.424, "structure_before_relaxing": {"cell_A": [[3.152, 0.0, 0.0], [-1.576, 2.73, 0.0], [0.0, 0.0, 4.923]], "symbols": ["Al", "N", "Al", "N"], "positions_A": [[-0.0, 1.82, 1.231], [-0.0, 1.82, 3.077], [1.576, 0.91, 3.692], [1.576, 0.91, 0.615]]}, "structure_after_relaxing": {"cell_A": [[3.152, 0.0, 0.0], [-1.576, 2.73, 0.0], [0.0, 0.0, 4.923]], "symbols": ["Al", "N", "Al", "N"], "positions_A": [[0.0, 1.82, 1.203], [-0.0, 1.82, 3.104], [1.576, 0.91, 3.665], [1.576, 0.91, 0.643]]}}, "superlattice_before_relaxing": {"cell_A": [[6.304, 0.0, 0.0], [-3.152, 5.459, 0.0], [0.0, 0.0, 30.16]], "symbols": ["Al", "N", "In", "N", "Al", "N", "Ga", "N", "Al", "N", "Ga", "N", "Ga", "N", "Al", "N", "Ga", "N", "Al", "N", "Ga", "N", "Al", "N", "Al", "N", "Ga", "N", "Ga", "N", "Al", "N", "Al", "N", "In", "N", "Al", "N", "Ga", "N", "Ga", "N", "Al", "N", "Al", "N", "Ga", "N", "Al", "N", "Al", "N", "Al", "N", "Al", "N", "Al", "N", "Al", "N", "Al", "N", "Al", "N", "Al", "N", "Al", "N", "Al", "N", "Al", "N", "Al", "N", "Al", "N", "Al", "N", "Al", "N", "Al", "N", "Al", "N", "Al", "N", "Al", "N", "Al", "N", "Al", "N", "Al", "N", "Al", "N"], "positions_A": [[-0.022, 1.83, 1.231], [-0.127, 1.85, 3.104], [1.564, 0.905, 3.864], [1.539, 0.895, 0.685], [-0.021, 1.828, 6.461], [-0.052, 1.85, 8.355], [1.564, 0.917, 8.981], [1.544, 0.928, 5.983], [-1.574, 4.528, 1.214], [-1.572, 4.44, 3.084], [-0.005, 3.63, 3.81], [0.012, 3.64, 0.628], [-1.57, 4.525, 6.472], [-1.576, 4.501, 8.421], [0.006, 3.638, 8.992], [0.002, 3.596, 5.787], [3.172, 1.827, 1.236], [3.276, 1.847, 3.171], [4.738, 0.917, 3.814], [4.765, 0.88, 0.606], [3.182, 1.827, 6.46], [3.194, 1.846, 8.416], [4.733, 0.905, 8.986], [4.771, 0.931, 5.738], [1.573, 4.554, 1.247], [1.573, 4.592, 3.165], [3.157, 3.642, 3.809], [3.139, 3.683, 0.62], [1.576, 4.556, 6.418], [1.573, 4.552, 8.39], [3.142, 3.647, 8.995], [3.156, 3.642, 5.772], [-0.022, 1.83, 11.492], [-0.127, 1.85, 13.365], [1.564, 0.905, 14.125], [1.539, 0.895, 10.946], [-1.574, 4.528, 11.475], [-1.572, 4.44, 13.345], [-0.005, 3.63, 14.071], [0.012, 3.64, 10.889], [3.172, 1.827, 11.497], [3.276, 1.847, 13.432], [4.738, 0.917, 14.075], [4.765, 0.88, 10.867], [1.573, 4.554, 11.508], [1.573, 4.592, 13.426], [3.157, 3.642, 14.07], [3.139, 3.683, 10.881], [0.0, 1.82, 16.595], [0.0, 1.82, 18.496], [1.576, 0.91, 19.056], [1.576, 0.91, 16.034], [0.0, 1.82, 21.518], [0.0, 1.82, 23.419], [1.576, 0.91, 23.979], [1.576, 0.91, 20.957], [0.0, 1.82, 26.441], [0.0, 1.82, 28.342], [1.576, 0.91, 28.902], [1.576, 0.91, 25.88], [-1.576, 4.55, 16.595], [-1.576, 4.55, 18.496], [0.0, 3.64, 19.056], [0.0, 3.64, 16.034], [-1.576, 4.55, 21.518], [-1.576, 4.55, 23.419], [0.0, 3.64, 23.979], [0.0, 3.64, 20.957], [-1.576, 4.55, 26.441], [-1.576, 4.55, 28.342], [0.0, 3.64, 28.902], [0.0, 3.64, 25.88], [3.152, 1.82, 16.595], [3.152, 1.82, 18.496], [4.728, 0.91, 19.056], [4.728, 0.91, 16.034], [3.152, 1.82, 21.518], [3.152, 1.82, 23.419], [4.728, 0.91, 23.979], [4.728, 0.91, 20.957], [3.152, 1.82, 26.441], [3.152, 1.82, 28.342], [4.728, 0.91, 28.902], [4.728, 0.91, 25.88], [1.576, 4.55, 16.595], [1.576, 4.55, 18.496], [3.152, 3.64, 19.056], [3.152, 3.64, 16.034], [1.576, 4.55, 21.518], [1.576, 4.55, 23.419], [3.152, 3.64, 23.979], [3.152, 3.64, 20.957], [1.576, 4.55, 26.441], [1.576, 4.55, 28.342], [3.152, 3.64, 28.902], [3.152, 3.64, 25.88]]}, "superlattice_after_relaxing": {"cell_A": [[6.304, 0.0, 0.0], [-3.152, 5.459, 0.0], [0.0, 0.0, 30.16]], "symbols": ["Al", "N", "In", "N", "Al", "N", "Ga", "N", "Al", "N", "Ga", "N", "Ga", "N", "Al", "N", "Ga", "N", "Al", "N", "Ga", "N", "Al", "N", "Al", "N", "Ga", "N", "Ga", "N", "Al", "N", "Al", "N", "In", "N", "Al", "N", "Ga", "N", "Ga", "N", "Al", "N", "Al", "N", "Ga", "N", "Al", "N", "Al", "N", "Al", "N", "Al", "N", "Al", "N", "Al", "N", "Al", "N", "Al", "N", "Al", "N", "Al", "N", "Al", "N", "Al", "N", "Al", "N", "Al", "N", "Al", "N", "Al", "N", "Al", "N", "Al", "N", "Al", "N", "Al", "N", "Al", "N", "Al", "N", "Al", "N", "Al", "N"], "positions_A": [[-0.018, 1.826, 1.225], [-0.124, 1.849, 3.104], [1.564, 0.907, 3.861], [1.541, 0.891, 0.664], [-0.021, 1.828, 6.448], [-0.054, 1.851, 8.346], [1.562, 0.919, 8.961], [1.544, 0.928, 5.985], [-1.574, 4.532, 1.216], [-1.572, 4.444, 3.089], [-0.004, 3.629, 3.798], [0.01, 3.642, 0.65], [-1.569, 4.525, 6.461], [-1.577, 4.501, 8.416], [0.005, 3.639, 8.973], [0.002, 3.596, 5.785], [3.169, 1.823, 1.236], [3.275, 1.847, 3.177], [4.739, 0.918, 3.805], [4.763, 0.881, 0.626], [3.183, 1.827, 6.444], [3.193, 1.846, 8.407], [4.731, 0.906, 8.966], [4.773, 0.931, 5.734], [1.574, 4.553, 1.247], [1.574, 4.593, 3.169], [3.157, 3.643, 3.801], [3.143, 3.68, 0.637], [1.575, 4.556, 6.406], [1.571, 4.553, 8.383], [3.14, 3.647, 8.973], [3.156, 3.643, 5.771], [-0.026, 1.833, 11.466], [-0.133, 1.854, 13.346], [1.564, 0.904, 14.063], [1.536, 0.896, 10.934], [-1.578, 4.526, 11.443], [-1.578, 4.434, 13.315], [-0.008, 3.635, 14.038], [0.011, 3.641, 10.873], [3.172, 1.83, 11.464], [3.277, 1.853, 13.405], [4.732, 0.917, 14.041], [4.764, 0.881, 10.85], [1.572, 4.554, 11.477], [1.573, 4.593, 13.401], [3.155, 3.643, 14.048], [3.136, 3.684, 10.86], [-0.017, 1.824, 16.626], [-0.013, 1.825, 18.514], [1.578, 0.911, 19.055], [1.575, 0.908, 16.192], [0.003, 1.818, 21.532], [0.002, 1.819, 23.423], [1.577, 0.909, 23.994], [1.577, 0.911, 20.955], [0.002, 1.82, 26.453], [0.002, 1.821, 28.344], [1.574, 0.909, 28.924], [1.577, 0.909, 25.884], [-1.574, 4.534, 16.637], [-1.574, 4.536, 18.522], [0.003, 3.64, 19.082], [-0.002, 3.639, 16.025], [-1.575, 4.552, 21.529], [-1.576, 4.55, 23.421], [-0.001, 3.639, 23.992], [0.004, 3.64, 20.97], [-1.574, 4.549, 26.456], [-1.574, 4.549, 28.348], [0.006, 3.64, 28.915], [-0.001, 3.639, 25.881], [3.172, 1.824, 16.619], [3.167, 1.825, 18.51], [4.728, 0.908, 19.086], [4.732, 0.911, 15.97], [3.15, 1.819, 21.533], [3.152, 1.819, 23.423], [4.729, 0.911, 23.994], [4.729, 0.907, 20.972], [3.152, 1.819, 26.457], [3.151, 1.818, 28.351], [4.731, 0.903, 28.904], [4.728, 0.911, 25.885], [1.576, 4.556, 16.585], [1.576, 4.553, 18.488], [3.15, 3.64, 19.079], [3.156, 3.642, 16.031], [1.577, 4.549, 21.543], [1.577, 4.549, 23.43], [3.155, 3.638, 23.994], [3.149, 3.64, 20.968], [1.576, 4.548, 26.446], [1.575, 4.547, 28.332], [3.147, 3.643, 28.91], [3.155, 3.638, 25.885]]}, "run_times": ["r²SCAN+rVV10 relaxation of a strained layer in VASP, 2 runs (4 to 32 atoms): 59 to 1,362 s each on 16 vCPUs (AMD EPYC, Intel Xeon).", "r²SCAN and HSE06 levels of a strained layer in VASP, 2 runs (4 to 32 atoms): 68 to 2,389 s each on 16 vCPUs (AMD EPYC, Intel Xeon).", "r²SCAN levels of a strained layer, without and with spin–orbit coupling, in VASP, 2 runs (4 to 32 atoms): 30 to 612 s each on 16 vCPUs (AMD EPYC, Intel Xeon).", "r²SCAN relaxation of the superlattice in VASP, 2 runs (96 atoms): 1,654 to 1,825 s each on 60 vCPUs (AMD EPYC)."]}